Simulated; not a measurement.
{"formula": "RbAg2SbS4", "space_group": "I-42m", "property": "relaxed structure and formation energy", "method": {"name": "r²SCAN+rVV10", "program": "dft"}, "notes": ["A learned potential took the relaxation's first steps, and DFT finished it. No distortion of lower symmetry was looked for, except any that an order of spins or orbitals brings, so the crystal may be unstable against one.", "The values with spin–orbit coupling rest on a further run, with no atom moved. All the others leave it out.", "The hull is built from a list of measured and predicted phases of these elements, in the same method. Most of those were relaxed by a learned potential and then loosely by DFT, which in a few left the potential's cell as it was.", "In our tests the cohesive energies of 22 transition metals missed by 0.4 eV per atom on average, and a compound carries its elements' errors in proportion.", "The formation energy is relative to bcc Rb, fcc Ag, rhombohedral Sb and orthorhombic S₈.", "r²SCAN+rVV10 puts Cu's and Ag's filled d levels too high, so such a compound's gap is typically 0.6 to 1.1 eV too narrow, and can close."], "caution": "Some of these results are doubtful; see the notes after them.", "values": {"formation_energy_eV_per_atom": -0.48, "energy_above_hull_meV_per_atom": 12, "cohesive_energy_eV_per_atom": 3.26, "band_gap_eV": 0.67, "gap_is_direct": false, "least_direct_gap_eV": 1.45, "density_g_per_cm3": 4.52, "volume_Å3_per_atom": 25.34, "magnetic_order": "none", "formation_energy_with_spin_orbit_eV_per_atom": -0.476, "band_gap_with_spin_orbit_eV": 0.66, "least_direct_gap_with_spin_orbit_eV": 1.45, "dimensions_of_bonding": 3, "is_polar": false, "nearest_neighbours_Å": {"Sb–S": 2.35, "Ag–S": 2.61, "Rb–S": 3.25}, "neighbours": {"Rb": "8 S (4 at 3.25 and 4 at 3.49 Å) [RbS₈ triangular dodecahedron]", "Ag": "4 S at 2.61 Å [AgS₄, with angles of 95 and 145°]", "Sb": "4 S at 2.35 Å [SbS₄ tetrahedron]", "S": "1 Sb at 2.35 Å, 2 Ag at 2.61 Å and 2 Rb at 3.25 and 3.49 Å"}, "lowest_mixture_of_other_formulas": [{"formula": "Rb2AgSbS4", "space_group": "P2_1/c", "share_of_atoms": 0.4, "formation_energy_eV_per_atom": -0.79, "structure_is_from": "the Materials Project"}, {"formula": "Ag3SbS3", "space_group": "P2_1/c", "share_of_atoms": 0.263, "formation_energy_eV_per_atom": -0.21, "structure_is_from": "the Materials Project"}, {"formula": "Rb2Ag3Sb3S7", "space_group": "Cmc2_1", "share_of_atoms": 0.188, "formation_energy_eV_per_atom": -0.565, "structure_is_from": "OQMD"}, {"formula": "AgS2", "space_group": "Pa-3", "share_of_atoms": 0.15, "formation_energy_eV_per_atom": -0.093, "structure_is_by_analogy": true}], "energy_above_that_mixture_meV_per_atom": 12}, "measured": ["Measured on RbAg2SbS4 (P3221): volume 26.49 Å³/atom (diffraction)."], "structure": {"cell": {"a": 6.889, "c": 8.542}, "sites": [["Rb", "2a", 0, 0, 0], ["Ag", "4d", 0, 0.5, 0.25], ["Sb", "2b", 0, 0, 0.5], ["S", "8i", 0.1971, 0.1971, 0.3414]], "relaxed_in": "r²SCAN+rVV10", "before_relaxation": {"source": "a calculated one from the Alexandria database", "space_group": "I-42m", "cell": {"a": 6.904, "c": 9.076}, "sites": [["Rb", "2a", 0, 0, 0], ["Ag", "4d", 0, 0.5, 0.25], ["Sb", "2b", 0, 0, 0.5], ["S", "8i", 0.1965, 0.1965, 0.3446]]}}, "notes_on_the_results": {"notes": ["With a gap as narrow as this crystal's, r²SCAN+rVV10 can put the wrong valley lowest, as it does in Ge.", "Through its 4 S, Ag shares corners with 4 Ag (Ag–S–Ag 138°) and 4 Sb. Through its 4 S, Sb shares corners with 8 Ag. That count leaves out Rb.", "Another structure of this formula, a measured one (COD 1509707) in space group P3_221, lies 5 meV per atom below the crystal. That structure has a formation energy of −0.485 eV per atom and 26.3 Å³ per atom, and is listed with 24 atoms in its primitive cell. On its own mesh of k-points, that structure's gap is 1.0 eV in r²SCAN+rVV10.", "No moments survive from a start with parallel spins.", "The band gap is indirect, from the zone-boundary point k = (0, 0, 1) to Γ. The least direct gap lies at the zone-boundary point k = (0, 0, 1). Here k is in the reciprocal axes of the conventional cell."], "on_the_method": {"known_error": "On compounds with a large volume per atom in our tests, it missed measured formation enthalpies by 0.06 eV per atom and volumes by 1.7% on average. Its competing phases and elements may have used any of our builds. Put on one zero, their energies agreed within 0.13 meV per atom in nine of ten, but about one magnetic run in fifty ended in another state."}}, "run_times": {"relaxation_and_ground_state": ["The learned potential PET-MAD, first guess at the structure, which DFT may not use (8 atoms): 16 s on 4 vCPUs (Intel Xeon).", "r²SCAN+rVV10 single point, 4 runs (8 atoms): from 12 s (75 k-points) to 19 s (6×6×6 k-mesh) on 4 vCPUs (Intel Xeon), summing to 63 s.", "r²SCAN+rVV10 relaxation (8 atoms, 5×5×5 k-mesh, 5 steps): 21 s on 4 vCPUs (Intel Xeon).", "r²SCAN+rVV10 single point with band energies, 2 runs (8 atoms, 5×5×5 k-mesh): 12 s (bands at 6 k-points) and 27 s (bands at 66 k-points) on 4 vCPUs (Intel Xeon).", "r²SCAN+rVV10+SOC single point with band energies (8 atoms, 75 k-points, bands at 9 k-points): 4 s on 16 vCPUs (AMD EPYC).", "Together these used 10 vCPU-minutes."]}}